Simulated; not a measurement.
{"formula": "Al7BN8", "space_group": "Cm", "property": "lattice thermal conductivity", "of": {"temperature_K": 600}, "method": {"name": "the phonons' Boltzmann equation with three-phonon, four-phonon and isotope scattering, and wave-like tunnelling between branches, on forces from r²SCAN", "program": "The DFT code, phono3py 4.13 and FourPhonon 1.3, with our own scripts for the force constants", "known_error": "In our test of r²SCAN near 300 K on 44 crystals that are bonded in three dimensions, it lay typically 13% above single crystals' measured values and 50% above polycrystals', and one in ten was off by a factor of 2."}, "notes": ["The conductivity is the ordered model's. Scattering by disorder is left out, so the disordered alloy's may be several times lower, above all where it mixes unlike masses.", "The conductivity is a mean over directions, for the perfect lattice as it is at 0 K, whether or not that survives to this temperature.", "The force constants were fitted to the forces in 142 randomly displaced supercells, with Born charges found by perturbation theory with r²SCAN.", "The strongest bonds set the cubic forces' share, which says little of a loosely held atom.", "The carriers' medians are weighted by the heat that each mode carries, and that of the free path needn't be the product of the other two. These medians follow whichever modes still carry the heat, so more scattering can raise them.", "Branches are counted from the lowest at each wavevector.", "The phonons' mesh has 490 wavevectors, and a listed mode's share of the heat is that of all its equivalent wavevectors together. The modes nearest Γ also stand for the longer waves that the mesh misses, so their shares, and those of the lowest frequencies, depend on the mesh.", "Tunnelling between branches is in the conductivity, and is left out of the shares of the heat and of the medians. Tunnelling isn't calculated again for any figure in grains, with one isotope or without four-phonon scattering.", "The grains' walls are taken to scatter every phonon.", "This cell is nearly made up of copies of a smaller one, whose branches it folds together, so tunnelling's share isn't settled. In our test, on structures that a learned potential relaxed and with its forces, practically pure MgO, Si and AlN in cells of 16 to 64 atoms got 11 to 25% less conductivity than in their own cells, and up to 22% of it counted as tunnelling, against under 1%.", "Wavevectors q are in the reciprocal axes of the conventional cell.", "The remaining notes are on the crystal's structure and ground state.", "The gap in r²SCAN is typically 20 to 30% too narrow, by our tests."], "structure": {"cell": {"a": 9.765, "b": 6.091, "c": 7.182, "beta": 132.7}, "sites": [["Al", "2a", 0, 0, 0], ["Al", "2a", 0.0951, 0, 0.6771], ["Al", "2a", 0.5158, 0, 0.004], ["Al", "4b", 0.2637, 0.2519, 0.5113], ["Al", "4b", 0.3422, 0.2446, 0.1726], ["B", "2a", 0.5887, 0, 0.6741], ["N", "2a", 0.3235, 0, 0.0039], ["N", "2a", 0.4203, 0, 0.6709], ["N", "2a", 0.7938, 0, 0.9766], ["N", "2a", 0.9055, 0, 0.6749], ["N", "4b", 0.0727, 0.2707, 0.5221], ["N", "4b", 0.1504, 0.2458, 0.1743]], "relaxed_in": "r²SCAN", "starting_structure": "an ordered model of a disordered alloy, made by putting other elements into a structure from the Materials Project or the Crystallography Open Database and relaxing it with the learned potential PET-OMat"}, "values": {"conductivity_W_per_m_K": 20, "conductivity_by_axis_W_per_m_K": {"a": 20, "b": 19, "c": 19}, "principal_conductivities_W_per_m_K": [19, 19, 23], "isotopically_pure_conductivity_W_per_m_K": 20, "conductivity_in_100_nm_grains_W_per_m_K": 13, "lattice_thermal_diffusivity_mm2_per_s": 5.6, "isochoric_heat_capacity_MJ_per_m3_K": 3.62, "heat_carriers": {"median_free_path_nm": 37, "median_speed_km_per_s": 6.2, "median_lifetime_ps": 5.6, "percent_of_heat_capacity_that_carries_half_the_heat": 0.95}, "frequency_below_which_heat_is_carried_cm-1": {"50%": 154, "90%": 348}, "percent_of_heat_by_frequency_cm-1": {"0 to 100": 26, "100 to 150": 23, "150 to 200": 17, "200 to 250": 11, "250 to 300": 7, "300 to 350": 7, "350 to 400": 4, "400 to 450": 1, "over 450": 5}, "percent_of_heat_by_branch": {"1": 23, "2": 31, "3": 20, "4": 3, "5": 2, "6": 1, "7 to 48": 20}, "modes_that_carry_the_most_heat": [{"branch": 1, "at": "q = (1/5, 0, 0)", "equivalent_wavevectors": 2, "frequency_cm-1": 62, "speed_km_per_s": 6.6, "lifetime_ps": 77, "percent_of_heat": 3.7}, {"branch": 2, "at": "q = (0, 1/7, 0)", "equivalent_wavevectors": 2, "frequency_cm-1": 52, "speed_km_per_s": 6.7, "lifetime_ps": 61, "percent_of_heat": 2.8}, {"branch": 1, "at": "q = (1/5, 1/7, −1/7)", "equivalent_wavevectors": 4, "frequency_cm-1": 70, "speed_km_per_s": 6.5, "lifetime_ps": 36, "percent_of_heat": 2.6}, {"branch": 3, "at": "q = (1/5, 1/7, 0)", "equivalent_wavevectors": 4, "frequency_cm-1": 135, "speed_km_per_s": 11, "lifetime_ps": 10, "percent_of_heat": 2.1}, {"branch": 3, "at": "q = (1/5, 0, −1/7)", "equivalent_wavevectors": 2, "frequency_cm-1": 81, "speed_km_per_s": 11, "lifetime_ps": 18, "percent_of_heat": 2.0}, {"branch": 2, "at": "q = (0, 1/7, 1/7)", "equivalent_wavevectors": 4, "frequency_cm-1": 80, "speed_km_per_s": 6.6, "lifetime_ps": 26, "percent_of_heat": 2.0}, {"branch": 3, "at": "q = (0, 0, 1/7)", "equivalent_wavevectors": 2, "frequency_cm-1": 102, "speed_km_per_s": 11, "lifetime_ps": 13, "percent_of_heat": 1.8}, {"branch": 3, "at": "q = (1/5, 0, 0)", "equivalent_wavevectors": 2, "frequency_cm-1": 100, "speed_km_per_s": 11, "lifetime_ps": 14, "percent_of_heat": 1.7}], "heat_capacity_weighted_anharmonic_linewidth_percent_of_frequency": 1.4, "cubic_forces_at_classical_thermal_displacements_percent_of_harmonic": 16, "four_phonon_percent_of_heat_carrying_phonons_scattering": 7, "tunnelling_percent_of_conductivity": null}, "ground_state": {"method": "r²SCAN", "program": "dft", "energy_above_hull_meV_per_atom": 136, "magnetic_order": "none"}, "notes_on_the_results": {"notes": ["The direction of the lowest principal value lies 11° from c.", "The conductivity would be 8% higher without four-phonon scattering, and 1% lower in the relaxation-time approximation.", "Our own correction for the longest sound waves, which phono3py's mesh samples poorly, gives 13% of the conductivity.", "A separate calculation of its harmonic spectrum, by frozen waves, found no imaginary mode at its own wavevectors."]}, "run_times": {"this_property": ["Drawing of randomly displaced supercells: 3 s on 4 vCPUs (AMD EPYC).", "r²SCAN single point, 86 runs: from 4 s (64 atoms, 2×2×2 k-mesh) to 11 s (80 atoms, 9 k-points) on 16 vCPUs (AMD EPYC), summing to 9.9 min.", "r²SCAN single point, 60 runs: from 7 s (48 atoms, 4 k-points) to 16 s (80 atoms, 4 k-points) on 4 vCPUs, summing to 11 min.", "r²SCAN DFPT permittivity and Born charges with their ground state (16 atoms, 4×4×4 k-mesh, 4×4×4 k-mesh for the density and further k-points of its own for the field's response): 8 s on 16 vCPUs (AMD EPYC).", "phono3py and FourPhonon, phonon Boltzmann transport with three-phonon scattering and randomly sampled four-phonon processes, after a fit of force constants to given forces (16 atoms, 490 three-phonon q-points): 9.0 min on 16 vCPUs (Intel Xeon).", "Together these used 5.8 vCPU-hours."]}}